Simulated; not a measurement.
{"material": "amorphous AlN on monolayer WSe₂", "family": "amorphous insulators on monolayer channels", "design": {"channel": "WSe2", "host": "Al", "guest": null, "share": 0.4, "nitrogen": 1}, "what": "one periodic stack of amorphous AlN and monolayer WSe₂, with two interfaces", "formula": "Al85W12H8N87OSe24", "method": "A stack is periodic, with one perfect trigonal prismatic sheet of 12 formula units between the two faces of a film of the insulator. The film was melted and quenched alone by the learned potential PET-MAD, with every mass set to 25 u, and four hydrogens on each face, which extra anions balance (two H₂O in an oxide). Restraints kept it within 21 Å, the anions apart, and each hydrogen on an anion near its face. That potential, with D3's dispersion, laid the sheet on the film and set the stack's height. Then r²SCAN+rVV10 relaxed its atoms for up to about eight steps at Γ, and r²SCAN at one other k-point lined up the sheet and the film's middle by the potentials at their atoms. The insulator's edges are medians over 6 cells of the glass alone, which PET-MAD quenched and r²SCAN relaxed. They are from PBE0 with 1/ε∞ of exact exchange, in one snapshot of PET-MAD's zero-point and 300 K vibrations. The sheet is cut from the 2H crystal, as r²SCAN+rVV10 relaxes that. Its edges are the free sheet's in HSE06, each moved as spin–orbit coupling moves r²SCAN's. The code is our DFT code, but for the crystal, the spin–orbit shifts and the glass's ε∞, which are VASP's.", "check_against_measurements": {"summary": "This method failed its check, against 20 barriers for holes by photoemission on MoS₂ and WS₂ of one or more layers. A change of insulator was 1.31 eV off (root mean square), where 0.5 was allowed and predicting no change gives 1.28. The values were 1.0 eV off, and the worst, one each of TiO₂ and ZnO, 2.5 eV. Three changes of channel on silica were 0.95 eV off, against 0.57. Six conduction edges by internal photoemission were from 0.4 eV too low to 1.4 eV too high. These figures are from before hydrogen was tethered to the anions in the melt. The channel's gap, which the barrier for electrons subtracts, is unchecked, as are the density, the permittivity and the bonds.", "properties": {}}, "caveats": ["The barriers rest on the dipoles of the film's faces, which the potential and the assumed amount of hydrogen set, and the standard errors leave that out. The potential feels no long-range field, and nothing keeps a film unpolarised. So a stack's barriers are for the film's middle, between faces whose own can differ by 2 eV. An insulator that is grown on a sheet may meet it quite differently, and its screening of the sheet's gap isn't included.", "A stack has a gap if r²SCAN gives it over 0.3 eV at its one k-point. The others are averaged in, and the mean is unsound if they are the majority.", "By our own rule, a cell is partly crystallised if its cations' strongest Bragg peak is over half a perfect crystal's. Glassy ones have 0.15 to 0.4 of it, and some lie between.", "The hybrid's gaps of these glasses can miss those of real films by about 2 eV either way. Silica's is 9.9 eV against a measured 8.9 (Afanas'ev and Stesmans, 2000).", "The quick quench leaves defects in some films, such as molecules of water, or silicon with under four anions."], "this_stack": {"electron_barrier_ev": 1.153, "hole_barrier_ev": 0.723, "r2scan_gap_at_one_k_point_ev": 1.37}, "mean_of_all_stacks": {"electron_barrier_ev": 0.89, "hole_barrier_ev": 0.985, "percent_with_a_gap": 100.0}, "partly_crystallised": false, "strongest_bragg_peak_of_the_cations": 0.212, "closest_pair_across_without_hydrogen": {"atoms": "Se–N", "angstrom": 3.07}, "hydrogens_on_no_anion": 0, "oxygens_with_two_or_more_hydrogens": 0, "quench_ps": 13.8, "structure_from_learned_potential": {"lattice_angstrom": [[11.424, 0.0, 0.0], [-5.712, 9.894, 0.0], [0.0, 0.0, 26.344]], "sites_fractional": [["W", 0.1571, 0.6606, 0.0702], ["Se", 0.8243, 0.3281, 0.0052], ["Se", 0.8238, 0.3279, 0.1301], ["W", 0.3255, 0.9958, 0.0693], ["Se", 0.992, 0.6619, 0.0067], ["Se", 0.9883, 0.6601, 0.1326], ["W", 0.1567, 0.1618, 0.0683], ["Se", 0.8234, 0.8279, 0.0042], ["Se", 0.82, 0.8264, 0.1306], ["W", 0.3231, 0.4956, 0.0681], ["Se", 0.9903, 0.161, 0.0052], ["Se", 0.9898, 0.1602, 0.1316], ["W", 0.4912, 0.8287, 0.0691], ["Se", 0.157, 0.4963, 0.0053], ["Se", 0.1573, 0.4932, 0.1325], ["W", 0.491, 0.3283, 0.0679], ["Se", 0.1571, 0.9935, 0.0057], ["Se", 0.1551, 0.9921, 0.1298], ["W", 0.6564, 0.6609, 0.0672], ["Se", 0.3236, 0.3283, 0.005], ["Se", 0.3246, 0.3298, 0.1305], ["W", 0.8227, 0.9938, 0.068], ["Se", 0.489, 0.6623, 0.0046], ["Se", 0.4911, 0.6607, 0.1309], ["W", 0.6564, 0.1606, 0.0681], ["Se", 0.3231, 0.8278, 0.0079], ["Se", 0.3254, 0.8293, 0.1328], ["W", 0.8232, 0.4949, 0.0685], ["Se", 0.4901, 0.1605, 0.005], ["Se", 0.4919, 0.1635, 0.1319], ["W", 0.987, 0.826, 0.0687], ["Se", 0.6578, 0.4941, 0.0045], ["Se", 0.6564, 0.4953, 0.1312], ["W", 0.9917, 0.3283, 0.0683], ["Se", 0.6561, 0.9938, 0.005], ["Se", 0.6581, 0.9955, 0.1319], ["Al", 0.2274, 0.6452, 0.501], ["N", 0.3075, 0.4059, 0.281], ["N", 0.1237, 0.8039, 0.8148], ["Al", 0.6718, 0.1425, 0.298], ["N", 0.5348, 0.1536, 0.6821], ["Al", 0.6003, 0.1885, 0.4477], ["N", 0.6753, 0.0655, 0.7511], ["Al", 0.7239, 0.1441, 0.5774], ["Al", 0.5337, 0.3232, 0.3636], ["N", 0.8451, 0.8443, 0.5123], ["Al", 0.2612, 0.3812, 0.5151], ["N", 0.3279, 0.1097, 0.5849], ["Al", 0.1216, 0.3858, 0.83], ["Al", 0.359, 0.7242, 0.3763], ["O", 0.5438, 0.0324, 0.4017], ["Al", 0.9425, 0.7171, 0.8432], ["N", 0.5781, 0.4288, 0.8218], ["N", 0.2584, 0.5475, 0.3572], ["Al", 0.6115, 0.5227, 0.6425], ["N", 0.9451, 0.3047, 0.352], ["Al", 0.3572, 0.1719, 0.4664], ["N", 0.3845, 0.1512, 0.3457], ["N", 0.5438, 0.8644, 0.6619], ["Al", 0.392, 0.7202, 0.8533], ["N", 0.7878, 0.2806, 0.4527], ["N", 0.1335, 0.0769, 0.7984], ["N", 0.939, 0.7396, 0.7034], ["Al", 0.3133, 0.4159, 0.3573], ["Al", 0.9238, 0.2836, 0.4912], ["Al", 0.3576, 0.8582, 0.2712], ["N", 0.7872, 0.128, 0.6437], ["Al", 0.1181, 0.743, 0.4247], ["Al", 0.3784, 0.0032, 0.5455], ["Al", 0.9117, 0.528, 0.4743], ["N", 0.7848, 0.6869, 0.4015], ["N", 0.3481, 0.1558, 0.8659], ["N", 0.0449, 0.807, 0.3758], ["N", 0.3864, 0.3222, 0.5052], ["Al", 0.8696, 0.7914, 0.5828], ["N", 0.8366, 0.4131, 0.6912], ["Al", 0.4957, 0.1673, 0.6154], ["N", 0.5465, 0.7615, 0.3682], ["Al", 0.5093, 0.7017, 0.4969], ["Al", 0.8491, 0.4264, 0.8406], ["Al", 0.4301, 0.1777, 0.2723], ["N", 0.7062, 0.7933, 0.7563], ["N", 0.0351, 0.485, 0.507], ["Al", 0.627, 0.0453, 0.6809], ["N", 0.2121, 0.5763, 0.8319], ["Al", 0.5968, 0.633, 0.394], ["Al", 0.9967, 0.1411, 0.5479], ["N", 0.5898, 0.8821, 0.4634], ["Al", 0.5046, 0.9886, 0.7783], ["N", 0.0816, 0.2537, 0.4932], ["N", 0.9631, 0.5845, 0.8826], ["N", 0.5209, 0.6124, 0.6333], ["Al", 0.4406, 0.9126, 0.4592], ["Al", 0.0396, 0.8987, 0.4983], ["N", 0.6867, 0.3014, 0.3443], ["Al", 0.1112, 0.7592, 0.5603], ["N", 0.5769, 0.6055, 0.4649], ["Al", 0.5018, 0.4787, 0.2833], ["N", 0.5018, 0.4742, 0.3566], ["N", 0.557, 0.3579, 0.2663], ["Al", 0.2695, 0.5502, 0.2828], ["Al", 0.2353, 0.2219, 0.8417], ["Al", 0.4757, 0.502, 0.8342], ["N", 0.0837, 0.2192, 0.8703], ["N", 0.3128, 0.846, 0.3419], ["N", 0.8278, 0.1109, 0.5318], ["N", 0.1716, 0.8154, 0.2558], ["Al", 0.8468, 0.8295, 0.7038], ["Al", 0.6507, 0.338, 0.6888], ["Al", 0.1535, 0.3053, 0.6381], ["N", 0.9514, 0.8716, 0.2276], ["N", 0.5616, 0.3549, 0.6053], ["N", 0.207, 0.0406, 0.6875], ["N", 0.0348, 0.7282, 0.4876], ["N", 0.3118, 0.7814, 0.8964], ["N", 0.8214, 0.8485, 0.3161], ["N", 0.2702, 0.1368, 0.2343], ["Al", 0.8757, 0.3123, 0.6474], ["Al", 0.2386, 0.9976, 0.8162], ["N", 0.4238, 0.8101, 0.7878], ["Al", 0.5272, 0.7281, 0.7705], ["N", 0.9669, 0.5397, 0.3979], ["Al", 0.7248, 0.9277, 0.5131], ["N", 0.8112, 0.0227, 0.8258], ["Al", 0.44, 0.0262, 0.349], ["N", 0.7456, 0.5109, 0.4999], ["N", 0.0397, 0.6252, 0.61], ["Al", 0.6365, 0.7961, 0.6204], ["Al", 0.1875, 0.216, 0.2795], ["Al", 0.1636, 0.8746, 0.3242], ["Al", 0.7828, 0.1748, 0.8107], ["N", 0.4902, 0.0485, 0.2772], ["N", 0.7145, 0.0212, 0.3278], ["N", 0.7817, 0.6076, 0.6074], ["N", 0.8081, 0.3388, 0.5811], ["Al", 0.9032, 0.125, 0.3475], ["N", 0.1665, 0.0507, 0.4512], ["Al", 0.3878, 0.2941, 0.574], ["Al", 0.1158, 0.1071, 0.7277], ["N", 0.6911, 0.255, 0.8404], ["Al", 0.0398, 0.7203, 0.7513], ["N", 0.9082, 0.0268, 0.4038], ["Al", 0.8291, 0.3425, 0.3876], ["N", 0.398, 0.724, 0.2596], ["N", 0.0015, 0.1675, 0.2795], ["N", 0.0525, 0.1248, 0.6107], ["Al", 0.4335, 0.6796, 0.674], ["Al", 0.0763, 0.4842, 0.3568], ["N", 0.538, 0.6851, 0.8423], ["N", 0.3004, 0.3896, 0.8126], ["N", 0.1231, 0.0203, 0.3113], ["Al", 0.2168, 0.1082, 0.3714], ["Al", 0.73, 0.4006, 0.2826], ["Al", 0.7317, 0.8221, 0.8328], ["Al", 0.9468, 0.4608, 0.7484], ["Al", 0.1446, 0.5852, 0.6535], ["Al", 0.6519, 0.94, 0.3953], ["N", 0.536, 0.0464, 0.5835], ["N", 0.527, 0.2951, 0.4321], ["Al", 0.9559, 0.9849, 0.2781], ["N", 0.057, 0.3996, 0.631], ["N", 0.2857, 0.7478, 0.439], ["Al", 0.1602, 0.0308, 0.6184], ["Al", 0.8929, 0.6365, 0.3635], ["N", 0.2943, 0.8139, 0.546], ["Al", 0.5564, 0.4334, 0.4755], ["Al", 0.0364, 0.6336, 0.2625], ["Al", 0.9759, 0.0296, 0.8399], ["N", 0.3117, 0.6591, 0.6258], ["N", 0.4378, 0.0645, 0.4823], ["Al", 0.1333, 0.9481, 0.2323], ["N", 0.6117, 0.4655, 0.7087], ["N", 0.4074, 0.0766, 0.781], ["Al", 0.6956, 0.5149, 0.7695], ["Al", 0.9049, 0.613, 0.6545], ["Al", 0.6442, 0.8184, 0.3072], ["Al", 0.3686, 0.0904, 0.7139], ["Al", 0.077, 0.1529, 0.4352], ["Al", 0.8936, 0.0449, 0.6493], ["N", 0.0605, 0.8867, 0.5724], ["Al", 0.7842, 0.9862, 0.7563], ["Al", 0.3708, 0.5599, 0.5885], ["Al", 0.8166, 0.7288, 0.2652], ["Al", 0.1525, 0.6873, 0.862], ["N", 0.6243, 0.6622, 0.2601], ["N", 0.0841, 0.5059, 0.2778], ["N", 0.2849, 0.3737, 0.5884], ["Al", 0.2627, 0.6492, 0.7661], ["Al", 0.7655, 0.6786, 0.4739], ["Al", 0.9644, 0.3142, 0.2794], ["N", 0.9487, 0.3499, 0.8021], ["Al", 0.443, 0.8419, 0.5942], ["N", 0.7955, 0.283, 0.255], ["N", 0.1933, 0.2521, 0.3822], ["N", 0.1148, 0.612, 0.725], ["N", 0.929, 0.0201, 0.716], ["N", 0.3344, 0.571, 0.5171], ["N", 0.8113, 0.8611, 0.6344], ["N", 0.8647, 0.5937, 0.289], ["Al", 0.904, 0.8683, 0.3787], ["N", 0.1898, 0.286, 0.7047], ["N", 0.5781, 0.81, 0.5574], ["Al", 0.5247, 0.2443, 0.8308], ["N", 0.8887, 0.8384, 0.8552], ["Al", 0.9954, 0.4648, 0.5751], ["Al", 0.3126, 0.4133, 0.7427], ["N", 0.3797, 0.5946, 0.7351], ["N", 0.8731, 0.5629, 0.789], ["Al", 0.7296, 0.4509, 0.5679], ["H", 0.7814, 0.2622, 0.2171], ["H", 0.5924, 0.6664, 0.2242], ["H", 0.4331, 0.7211, 0.2243], ["H", 0.3069, 0.1876, 0.2009], ["H", 0.953, 0.5786, 0.9211], ["H", 0.3521, 0.1487, 0.9043], ["H", 0.0607, 0.2232, 0.9074], ["H", 0.3532, 0.8729, 0.9131]]}, "structure_after_r2scan": {"lattice_angstrom": [[11.424, 0.0, 0.0], [-5.712, 9.894, 0.0], [0.0, 0.0, 26.344]], "sites_fractional": [["W", 0.1336, 0.7376, 0.0612], ["Se", 0.8, 0.403, 0.9978], ["Se", 0.8008, 0.4054, 0.1247], ["W", 0.3001, 0.0727, 0.0616], ["Se", 0.9676, 0.7383, 0.9973], ["Se", 0.9663, 0.737, 0.1241], ["W", 0.1341, 0.2388, 0.0606], ["Se", 0.8003, 0.9048, 0.997], ["Se", 0.8016, 0.9045, 0.1251], ["W", 0.3011, 0.5714, 0.0613], ["Se", 0.9661, 0.2384, 0.998], ["Se", 0.9674, 0.238, 0.1245], ["W", 0.4677, 0.9056, 0.0615], ["Se", 0.1351, 0.5715, 0.998], ["Se", 0.1344, 0.572, 0.1251], ["W", 0.4676, 0.4057, 0.0609], ["Se", 0.1334, 0.0712, 0.9974], ["Se", 0.13, 0.0702, 0.1237], ["W", 0.6355, 0.7389, 0.0611], ["Se", 0.3012, 0.4055, 0.9972], ["Se", 0.3007, 0.4043, 0.1247], ["W", 0.7998, 0.07, 0.0612], ["Se", 0.4682, 0.7389, 0.9981], ["Se", 0.4685, 0.7384, 0.1243], ["W", 0.6346, 0.2371, 0.0613], ["Se", 0.3004, 0.9067, 0.999], ["Se", 0.2999, 0.9055, 0.125], ["W", 0.8006, 0.5709, 0.0606], ["Se", 0.4681, 0.2385, 0.9981], ["Se", 0.4691, 0.2398, 0.1241], ["W", 0.9657, 0.9036, 0.0608], ["Se", 0.6342, 0.572, 0.9971], ["Se", 0.6348, 0.5715, 0.1243], ["W", 0.9677, 0.4056, 0.0615], ["Se", 0.6335, 0.0704, 0.9975], ["Se", 0.6345, 0.071, 0.1251], ["Al", 0.2319, 0.6287, 0.5031], ["N", 0.315, 0.3912, 0.2815], ["N", 0.126, 0.7873, 0.8168], ["Al", 0.6794, 0.1283, 0.2979], ["N", 0.5379, 0.1363, 0.6837], ["Al", 0.6055, 0.1732, 0.4495], ["N", 0.6791, 0.05, 0.7532], ["Al", 0.7278, 0.1281, 0.5792], ["Al", 0.5401, 0.3085, 0.366], ["N", 0.8494, 0.8297, 0.5139], ["Al", 0.266, 0.3643, 0.5175], ["N", 0.332, 0.0933, 0.5862], ["Al", 0.1248, 0.3703, 0.8312], ["Al", 0.3649, 0.7088, 0.3777], ["O", 0.5514, 0.02, 0.403], ["Al", 0.9445, 0.7001, 0.845], ["N", 0.5818, 0.4136, 0.8241], ["N", 0.2651, 0.5318, 0.3581], ["Al", 0.6142, 0.5086, 0.6447], ["N", 0.9501, 0.2893, 0.3528], ["Al", 0.3605, 0.155, 0.4689], ["N", 0.3932, 0.1389, 0.3447], ["N", 0.548, 0.8489, 0.6639], ["Al", 0.395, 0.7044, 0.8554], ["N", 0.7948, 0.2701, 0.4541], ["N", 0.1349, 0.0595, 0.8002], ["N", 0.9414, 0.7228, 0.7054], ["Al", 0.3214, 0.4011, 0.3578], ["Al", 0.9298, 0.2674, 0.4926], ["Al", 0.3647, 0.8445, 0.2726], ["N", 0.7909, 0.1128, 0.6454], ["Al", 0.119, 0.7242, 0.427], ["Al", 0.3818, 0.9863, 0.5468], ["Al", 0.9125, 0.5071, 0.4762], ["N", 0.7912, 0.6724, 0.4029], ["N", 0.3495, 0.1383, 0.8675], ["N", 0.0513, 0.7929, 0.3772], ["N", 0.3927, 0.3068, 0.5079], ["Al", 0.8731, 0.7757, 0.5846], ["N", 0.8382, 0.3997, 0.6921], ["Al", 0.4978, 0.1478, 0.617], ["N", 0.5529, 0.746, 0.3694], ["Al", 0.5138, 0.6854, 0.4988], ["Al", 0.852, 0.4104, 0.8424], ["Al", 0.4393, 0.1656, 0.2716], ["N", 0.7092, 0.777, 0.7591], ["N", 0.0395, 0.468, 0.5087], ["Al", 0.6315, 0.0294, 0.683], ["N", 0.2162, 0.5609, 0.8341], ["Al", 0.6028, 0.6174, 0.3952], ["Al", 0.9995, 0.1216, 0.5493], ["N", 0.5936, 0.8665, 0.4645], ["Al", 0.5082, 0.9738, 0.7801], ["N", 0.0863, 0.237, 0.4955], ["N", 0.9664, 0.5686, 0.8846], ["N", 0.5231, 0.597, 0.6351], ["Al", 0.4443, 0.8965, 0.4605], ["Al", 0.0438, 0.8824, 0.5002], ["N", 0.6934, 0.2899, 0.3445], ["Al", 0.1136, 0.7426, 0.562], ["N", 0.5812, 0.5895, 0.4659], ["Al", 0.5106, 0.4651, 0.2833], ["N", 0.5106, 0.4593, 0.3564], ["N", 0.5655, 0.3457, 0.2631], ["Al", 0.2759, 0.5354, 0.2841], ["Al", 0.2373, 0.2052, 0.843], ["Al", 0.4786, 0.4862, 0.8365], ["N", 0.0857, 0.2034, 0.8715], ["N", 0.3235, 0.8341, 0.3431], ["N", 0.8317, 0.0959, 0.5329], ["N", 0.1778, 0.8007, 0.2585], ["Al", 0.8493, 0.8129, 0.7059], ["Al", 0.6511, 0.3232, 0.6876], ["Al", 0.1557, 0.2888, 0.6401], ["N", 0.9587, 0.8607, 0.2268], ["N", 0.5667, 0.3376, 0.6092], ["N", 0.2116, 0.0257, 0.6893], ["N", 0.0363, 0.7108, 0.4896], ["N", 0.3149, 0.7649, 0.8996], ["N", 0.831, 0.8349, 0.317], ["N", 0.278, 0.1216, 0.2322], ["Al", 0.8783, 0.2972, 0.649], ["Al", 0.2404, 0.9808, 0.8177], ["N", 0.427, 0.7954, 0.7904], ["Al", 0.5302, 0.7128, 0.7726], ["N", 0.9737, 0.5254, 0.3989], ["Al", 0.7284, 0.9121, 0.5146], ["N", 0.8136, 0.0057, 0.828], ["Al", 0.4499, 0.0146, 0.3495], ["N", 0.7483, 0.4944, 0.5019], ["N", 0.0416, 0.6086, 0.6115], ["Al", 0.6398, 0.7802, 0.6221], ["Al", 0.1955, 0.2034, 0.2755], ["Al", 0.1739, 0.8607, 0.3271], ["Al", 0.7866, 0.1589, 0.8124], ["N", 0.4979, 0.0349, 0.2772], ["N", 0.721, 0.0062, 0.3289], ["N", 0.7837, 0.5917, 0.6092], ["N", 0.8109, 0.3228, 0.583], ["Al", 0.9091, 0.1103, 0.3492], ["N", 0.171, 0.0332, 0.455], ["Al", 0.3927, 0.2782, 0.5767], ["Al", 0.1184, 0.0905, 0.7295], ["N", 0.6941, 0.2385, 0.842], ["Al", 0.0426, 0.7045, 0.7532], ["N", 0.9203, 0.0147, 0.4046], ["Al", 0.8349, 0.3291, 0.3883], ["N", 0.3995, 0.7076, 0.2597], ["N", 0.0097, 0.1549, 0.2797], ["N", 0.0554, 0.1086, 0.6125], ["Al", 0.4362, 0.6647, 0.6757], ["Al", 0.0825, 0.4685, 0.3577], ["N", 0.5406, 0.6691, 0.8446], ["N", 0.3037, 0.3736, 0.8142], ["N", 0.1328, 0.0077, 0.3099], ["Al", 0.2263, 0.1001, 0.3692], ["Al", 0.7363, 0.3876, 0.2825], ["Al", 0.7343, 0.8052, 0.8349], ["Al", 0.9481, 0.4451, 0.7497], ["Al", 0.1476, 0.5694, 0.6548], ["Al", 0.6531, 0.9243, 0.3964], ["N", 0.5394, 0.0293, 0.5846], ["N", 0.5308, 0.2784, 0.434], ["Al", 0.9614, 0.972, 0.2784], ["N", 0.0599, 0.3837, 0.6328], ["N", 0.2884, 0.7315, 0.4404], ["Al", 0.1638, 0.0155, 0.6199], ["Al", 0.8991, 0.6222, 0.3645], ["N", 0.2969, 0.7973, 0.5477], ["Al", 0.5606, 0.4173, 0.4773], ["Al", 0.0446, 0.6203, 0.266], ["Al", 0.9785, 0.0134, 0.8419], ["N", 0.3147, 0.6443, 0.6272], ["N", 0.4431, 0.0486, 0.4838], ["Al", 0.139, 0.935, 0.2381], ["N", 0.6128, 0.4491, 0.711], ["N", 0.4099, 0.0607, 0.7827], ["Al", 0.6987, 0.4979, 0.7713], ["Al", 0.9069, 0.5957, 0.6564], ["Al", 0.654, 0.8044, 0.309], ["Al", 0.3731, 0.0772, 0.7158], ["Al", 0.0865, 0.1371, 0.4377], ["Al", 0.8967, 0.0291, 0.6513], ["N", 0.0638, 0.8708, 0.574], ["Al", 0.7867, 0.969, 0.7586], ["Al", 0.3726, 0.5428, 0.5909], ["Al", 0.8247, 0.7164, 0.2652], ["Al", 0.1555, 0.6711, 0.8639], ["N", 0.6319, 0.651, 0.2612], ["N", 0.0905, 0.4912, 0.28], ["N", 0.2889, 0.3572, 0.5906], ["Al", 0.2655, 0.6337, 0.768], ["Al", 0.7703, 0.6633, 0.4755], ["Al", 0.9705, 0.2999, 0.2802], ["N", 0.9517, 0.3344, 0.8034], ["Al", 0.4472, 0.826, 0.5955], ["N", 0.8027, 0.27, 0.2547], ["N", 0.2073, 0.2417, 0.387], ["N", 0.1174, 0.5965, 0.7268], ["N", 0.9311, 0.0036, 0.7181], ["N", 0.3392, 0.5547, 0.5192], ["N", 0.8146, 0.8452, 0.6363], ["N", 0.872, 0.5806, 0.2899], ["Al", 0.9104, 0.8538, 0.3803], ["N", 0.1926, 0.2701, 0.707], ["N", 0.5832, 0.7951, 0.5589], ["Al", 0.5274, 0.2284, 0.8331], ["N", 0.8916, 0.822, 0.8576], ["Al", 0.9982, 0.4484, 0.5768], ["Al", 0.3169, 0.3982, 0.7442], ["N", 0.383, 0.5797, 0.7371], ["N", 0.8758, 0.5459, 0.791], ["Al", 0.7325, 0.4348, 0.5701], ["H", 0.7888, 0.2496, 0.2168], ["H", 0.6003, 0.6553, 0.2253], ["H", 0.4378, 0.7066, 0.2251], ["H", 0.3149, 0.1671, 0.198], ["H", 0.9554, 0.5615, 0.9229], ["H", 0.3517, 0.1322, 0.906], ["H", 0.0614, 0.2087, 0.9082], ["H", 0.3584, 0.8608, 0.9126]]}, "definitions": "The barrier for holes is the channel's valence edge less the insulator's, and that for electrons is the insulator's conduction edge less the channel's. By our own rule, the glass's valence edge passes over one filled level for every 20 anions, which in oxides usually puts it 0.2 to 0.7 eV under the highest, and with nitrogen can put it further. Its conduction edge passes over up to as many empty levels that are spread over fewer than ten atoms.", "run_times": ["r²SCAN and HSE06 on the channel in our DFT code, 2 runs (3 to 12 atoms): 24 to 45 s each on 16 vCPUs (AMD EPYC, Intel Xeon).", "melt, quench and vibrations of the glass with PET-MAD, 6 runs (142 atoms): 3,089 to 3,964 s each on 4 vCPUs (AMD EPYC).", "r²SCAN relaxation of the glass in our DFT code, 6 runs (142 atoms): 77 to 174 s each on 16 vCPUs (AMD EPYC, Intel Xeon).", "levels of the glass in our DFT code, once with HSE06 and twice with dielectric-dependent PBE0, 6 runs (142 atoms): 147 to 551 s each on 16 vCPUs (AMD EPYC, Intel Xeon).", "melt and quench of the film with PET-MAD, 16 runs (181 atoms): 1,094 to 1,761 s each on 4 vCPUs (Intel Xeon).", "relaxation of the sheet on the film with PET-MAD and D3, 16 runs (217 atoms): 174 to 1,073 s each on 4 vCPUs (AMD EPYC, Intel Xeon).", "r²SCAN+rVV10 relaxation of the stack in our DFT code, 16 runs (217 atoms): 68 to 181 s each on 16 vCPUs (AMD EPYC, Intel Xeon)."]}